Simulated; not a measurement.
{"formula": "CsTbBeSe3", "space_group": "Cmcm", "property": "refractive index and optical absorption", "method": {"name": "r²SCAN+rVV10 by independent particles, moved to HSE06's gap, without excitons, local fields, phonons or spin–orbit coupling", "program": "our DFT code", "known_error": "We have no test with 4f electrons held in the core, and in our tests on 54 other crystals with direct gaps over 1.2 eV, it missed the refractive index measured below the gap by 3% on average."}, "notes": ["The 4f electrons of Tb are held in the core, so every transition from or to them is missing, and the real crystal can absorb light below these onsets.", "The onsets share the error of HSE06's gap. In our tests on six semiconductors with 4f electrons in the core, HSE06's gap was narrower than the measured one, mostly an edge of absorption, by 0.35 eV on average and by up to 0.6.", "Coordinates of k are in the reciprocal axes of the conventional cell.", "The remaining notes are on the crystal's structure and ground state.", "Tb is calculated as trivalent, with its 4f electrons held in the core, so their moment and levels are left out. Its PAW file is pslibrary's, regenerated with an added f projector that was set by agreement with VASP.", "The gap in r²SCAN+rVV10 is usually too narrow, but the 4f levels that are left out, above all Pr's and Tb's, can really lie inside a wide gap, and make the real one narrower still."], "structure": {"cell": {"a": 4.035, "b": 15.787, "c": 10.812}, "sites": [["Cs", "4c", 0, 0.2634, 0.25], ["Tb", "4a", 0, 0, 0], ["Be", "4c", 0, 0.5423, 0.25], ["Se", "4c", 0, 0.9525, 0.25], ["Se", "8f", 0, 0.3836, 0.5749]], "relaxed_in": "r²SCAN+rVV10", "starting_structure": "a calculated one, made by putting other elements into a structure from the Materials Project or the Crystallography Open Database and relaxing it with the learned potential PET-OMat"}, "values": {"refractive_index_at_long_wavelengths": 2.25, "electronic_permittivity": 5.07, "refractive_index_at_589_nm": 2.37, "refractive_index_at_589_nm_by_polarisation": {"along a": 2.43, "along b": 2.27, "along c": 2.41}, "birefringence_at_long_wavelengths": 0.11, "birefringence_at_589_nm": 0.155, "abbe_number": 13, "onset_of_direct_absorption_at_1_per_μm_eV": 2.98, "onset_above_band_gap_eV": 0.11, "onset_of_direct_absorption_at_10_per_μm_eV": 3.61, "direct_absorption_at_589_nm_per_μm": 0, "efficiency_of_an_ideal_solar_cell_0.5_μm_thick_by_direct_absorption_percent": 4.5}, "ground_state": {"method": "r²SCAN+rVV10", "program": "our DFT code", "energy_above_hull_meV_per_atom": 22, "magnetic_order_without_4f_moments": "none"}, "notes_on_the_results": {"notes": ["Every transition is moved up by 0.45 eV, which makes the least direct gap 2.96 eV, as in HSE06. The band gap in HSE06 is 2.87 eV, and without phonons nothing is absorbed between the two.", "The transition across r²SCAN+rVV10's least direct gap, at the zone-boundary point k = (0, 1, 0), is weak: its Kane energy 2|p|²/m is 0.88 eV, as a mean over polarisations (2.6 along a, 0.00 along b and 0.00 along c). The first transition at that point whose mean Kane energy is 1 eV or more lies 0.71 eV higher.", "Some polarisation reaches 1 per μm at 2.96 eV, and at 3.47 eV all of them do, a spread of 0.51 eV. By axis, it is first reached at 2.96 eV along a, 3.47 eV along b and 3.27 eV along c.", "Up to 10 eV, the mean ε₂, smoothed by 0.1 eV, has peaks of 6.3 at 4.7 eV and 8.3 at 6.7 eV.", "Sunlight (AM1.5G) offers 2.6 mA/cm² above the band gap of 2.87 eV, of which a film 500 nm thick on a mirror, with no reflection at its front, absorbs 1.9 by direct transitions. With only the radiative loss of a perfect absorber with that gap, a film's efficiency would be 4.5%."]}, "run_times": {"this_property": ["Our DFT code, HSE06 single point with band energies (12 atoms, 48 k-points, bands at 2 k-points): 2.4 min on 16 vCPUs (Intel Xeon).", "Our DFT code, r²SCAN+rVV10 single point with independent-particle optics (12 atoms, 81 k-points, 142 bands, k·p interpolation between the k-points): 3.3 min on 4 vCPUs (Intel Xeon).", "Our DFT code, r²SCAN+rVV10 single point with independent-particle optics (12 atoms, 81 k-points, 1 k-point for the optics, 37 empty bands): 80 s on 4 vCPUs (Intel Xeon).", "Together these used 57 vCPU-minutes."]}}